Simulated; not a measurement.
{"formula": "Lu2SiO5", "space_group": "P2_1/c", "property": "Seebeck coefficient against doping and temperature", "of": {"carriers": "holes"}, "method": {"name": "Boltzmann equation at a constant relaxation time, on r²SCAN's bands with spin–orbit coupling", "program": "The DFT code and BoltzTraP2 26.3.1", "known_error": "In our only tests with gaps over 1 eV in r²SCAN, on three oxides and TiCoSb, whose gaps reach 2.2 eV, it fell short of all 14 measured coefficients, typically by a third. Our checks add no k-points between the lines that a note describes, so a value can occasionally be off by several times what they show, above all where many bands cross near an edge, as in a supercell."}, "notes": ["r²SCAN puts lutetium's filled 4f level too high, which may make the holes too heavy. In our tests on 66 wide-gap oxides of Lu, their conductivity mass in r²SCAN was typically 1.5 times that on HSE06's bands, and in 20 it was over twice that.", "Each mass is that of one parabolic band with as many holes and the same conductivity or Seebeck coefficient.", "While one sign of carrier conducts, the coefficient depends on how the relaxation time changes with energy, and not on its length. The second set of values has scattering in proportion to the density of states, which in doped crystals missed measurements by more, nearly always falling short, and sometimes had the wrong sign.", "Doping only moves the Fermi level in the static crystal's bands, which is crude at 10²¹ per cm³. Phonon drag and polarons are left out, and whether the crystal can be so doped or so heated isn't calculated.", "The remaining notes are on the crystal's structure and ground state.", "A real form can lie above another if it is made at high pressure or temperature. DFT can also misrank two forms, as r²SCAN puts rutile above anatase, and hcp Co above bcc.", "The gap in r²SCAN is typically 20 to 30% too narrow, by our tests."], "caution": "Some of these results are doubtful; see the notes after them.", "values": {"net_doping_per_cm3": [1e+18, 1e+19, 1e+20, 1e+21], "seebeck_coefficient_microvolt_per_K": {"300 K": [734, 535, 337, 137], "600 K": [786, 587, 389, 190], "900 K": [823, 624, 426, 227]}, "seebeck_coefficient_with_scattering_by_density_of_states_microvolt_per_K": {"300 K": [714, 516, 316, 111], "600 K": [760, 562, 363, 161], "900 K": [796, 597, 399, 198]}, "seebeck_coefficient_by_axis_microvolt_per_K": {"best conducting": {"300 K": [735, 536, 338, 139], "600 K": [784, 585, 387, 186], "900 K": [816, 618, 419, 219]}, "second": {"300 K": [732, 533, 334, 132], "600 K": [782, 583, 384, 185], "900 K": [820, 622, 423, 225]}, "third": {"300 K": [810, 612, 418, 254], "600 K": [919, 720, 522, 324], "900 K": [935, 737, 538, 338]}}, "conductivity_over_relaxation_time_1e18_per_ohm_m_s": {"300 K": [0.005, 0.05, 0.5, 4.4], "600 K": [0.003, 0.03, 0.29, 2.6], "900 K": [0.0018, 0.018, 0.18, 1.7]}, "conductivity_over_relaxation_time_by_axis_1e18_per_ohm_m_s": {"best conducting": {"300 K": [0.0076, 0.076, 0.76, 6.8], "600 K": [0.0045, 0.045, 0.45, 4.0], "900 K": [0.0028, 0.028, 0.27, 2.5]}, "second": {"300 K": [0.0072, 0.072, 0.72, 6.4], "600 K": [0.0042, 0.042, 0.41, 3.6], "900 K": [0.0025, 0.025, 0.25, 2.3]}, "third": {"300 K": [0.00013, 0.0013, 0.013, 0.14], "600 K": [0.0002, 0.002, 0.02, 0.22], "900 K": [0.00023, 0.0023, 0.023, 0.23]}}, "fermi_level_below_the_valence_band_top_eV": {"300 K": [-0.17, -0.11, -0.05, 0.02], "600 K": [-0.4, -0.28, -0.16, -0.03], "900 K": [-0.64, -0.46, -0.29, -0.1]}, "conductivity_mass_in_electron_masses": {"300 K": [5.6, 5.6, 5.7, 6.4], "600 K": [9.5, 9.5, 9.6, 11], "900 K": [15, 15, 15, 17]}, "seebeck_mass_in_electron_masses": {"300 K": [6.4, 6.4, 6.3, 5.4], "600 K": [4.8, 4.8, 4.8, 4.4], "900 K": [4.3, 4.3, 4.2, 4.0]}, "highest_power_factor_over_relaxation_time_1e10_W_per_m_K2_s": {"300 K": 9.2, "600 K": 9.4, "900 K": 8.6}, "doping_at_that_power_factor_per_cm3": {"300 K": 6e+20, "600 K": 9e+20, "900 K": 1e+21}, "seebeck_coefficient_at_that_power_factor_microvolt_per_K": {"300 K": 187, "600 K": 196, "900 K": 227}, "gap_of_these_bands_eV": 5.18}, "structure": {"cell": {"a": 9.044, "b": 6.636, "c": 6.609, "beta": 101.55}, "sites": [["Lu", "4e", 0.0328, 0.1187, 0.2296], ["Lu", "4e", 0.3557, 0.141, 0.0082], ["Si", "4e", 0.2978, 0.5966, 0.0002], ["O", "4e", 0.1081, 0.1216, 0.925], ["O", "4e", 0.1152, 0.6455, 0.9769], ["O", "4e", 0.2884, 0.0599, 0.3023], ["O", "4e", 0.3565, 0.0632, 0.6842], ["O", "4e", 0.3993, 0.704, 0.5031]], "relaxed_in": "r²SCAN", "starting_structure": "a measured one from the Crystallography Open Database"}, "ground_state": {"method": "r²SCAN", "program": "dft", "energy_above_hull_meV_per_atom": 19, "magnetic_order": "none"}, "notes_on_the_results": {"notes": ["The holes are so heavy that they may hop rather than move in bands, which the calculation assumes.", "The bands have a gap of 5.18 eV, against a gap of 5.23 eV without spin–orbit coupling.", "Within 0.3 eV of their top, the valence bands have maxima at the zone-boundary point k = (0.5, 0.5, 0) (one valley, shared by 2 bands), at a point near k = (0.5, 0.35, −0.02) (2 valleys, 0.16 eV lower), at the zone-boundary point k = (0.5, 0.5, 0) (one valley, 0.18 eV lower), at the zone-boundary point k = (0.5, 0, −0.5) (one valley, 0.20 eV lower) and further off at other points. Here k is in the reciprocal axes of the conventional cell. Valleys with a barrier of under 15 meV between them count as one. Where two bands cross, the interpolation can make the crossing look like a valley.", "The sums count the calculated bands' states within 1.2 eV of the band edges, with BoltzTraP2's limit on the Fermi function's argument (fd._FD_XMAX) set to 60. For the second set, our script finds the mean squared velocity at each energy in bins of 0.005 meV, on up to eight randomly shifted k-meshes.", "BoltzTraP2 interpolated the bands from 370 k-points that symmetry leaves distinct, and misses further points near the edges by about 1 meV. The crystal's lattice planes lie up to 8.9 Å apart, so each k-point near a band edge was put on a line of 12 across the zone, at right angles to those planes. As a check, the sums were repeated with lines of half as many, and with a Fourier series that is smoother from one line to the next, each time with other random shifts. That changes the given tables of Seebeck coefficients and conductivities by 5% or less, with a coefficient's size taken as at least 86 μV/K and at most 500.", "The values without an axis are for grains of all orientations side by side. In so low a symmetry the axes are the conductivity's principal ones, which are found anew at each doping and temperature. It can conduct under 5% as well along the third as it does at best, so the coefficient there is of little use.", "The highest power factor is sought among the dopings of 10¹⁷ to 10²¹ per cm³ that give the coefficient the carriers' own sign, and leave the Fermi level within 0.5 eV of the gap. At 900 K it is still rising at one of those limits.", "The remaining notes are on the crystal's structure and ground state.", "The crystal lies 19 meV per atom above another structure of this formula, a measured one (COD 2300211) in space group C2/c."]}, "run_times": {"this_property": ["r²SCAN+SOC single point with band energies, 3 runs (32 atoms, 24 k-points): from 46 s (bands at 33 k-points) to 1.7 min (bands at 92 k-points) on 16 vCPUs (AMD EPYC), summing to 3.4 min.", "r²SCAN+SOC single point with band energies, 3 runs (32 atoms, 24 k-points): from 3.1 min to 6.4 min (both of those: bands at 84 k-points) on 16 vCPUs (Intel Xeon), summing to 15 min.", "BoltzTraP2, band interpolation and Boltzmann transport, 3 runs (32 atoms, 45 bands): from 49 s (247 irreducible k-points) to 56 s (370 irreducible k-points) on 4 vCPUs (AMD EPYC), summing to 2.6 min.", "BoltzTraP2, band interpolation and search for valleys (32 atoms, 45 bands, 125 irreducible k-points): 2 s on 4 vCPUs (AMD EPYC).", "Together these used 5.0 vCPU-hours."]}}